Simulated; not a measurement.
{"formula": "Cs2Ce2USe6", "space_group": "C2/m", "property": "altermagnetism and spin splitting", "method": {"name": "r²SCAN+rVV10", "program": "dft", "known_error": "Its classing of a given order agreed with a second analysis for all 137 antiferromagnets in our tests, so it is as sure as the calculated order and structure."}, "notes": ["These values belong to the calculated collinear order, which may well not be the real one, and another order would have others.", "The values leave out spin–orbit coupling.", "The remaining notes are on the crystal's structure and ground state.", "r²SCAN leaves the 4f electron of trivalent Ce at the Fermi level, which can make an insulator a metal. A partly filled 4f shell has several states in r²SCAN, and a calculation can end in one that is up to 0.1 eV per atom above the lowest.", "A partly filled 5f shell has several states in r²SCAN, and a calculation can end in one that is up to 0.1 eV per atom above the lowest, with another gap and another ranking of the magnetic orders.", "The moments on uranium are the spins alone, without the orbital moment, which opposes the spin and is usually as large or larger. The real moments on uranium, and their order, may be quite different, or they may vanish.", "r²SCAN puts the filled 5f levels of uranium too high and the empty ones too low, so the real gap may be much wider than r²SCAN's.", "r²SCAN+rVV10 can choose the wrong magnetic order, or give one to a crystal that really has none."], "caution": "The crystal's structure or ground state is in some doubt; see the notes after the results.", "structure": {"cell": {"a": 7.481, "b": 12.929, "c": 8.8, "beta": 106.9}, "sites": [["Cs", "4g", 0, 0.1703, 0], ["Ce", "4h", 0, 0.3336, 0.5], ["U", "2c", 0, 0, 0.5], ["Se", "4i", 0.2554, 0, 0.3146], ["Se", "8j", 0.2234, 0.1608, 0.6857]], "relaxed_in": "r²SCAN+rVV10", "starting_structure": "a calculated one from the Alexandria database"}, "values": {"is_altermagnet": false, "largest_spin_moment_within_a_sphere_μB": 2.0}, "ground_state": {"method": "r²SCAN+rVV10", "program": "dft", "energy_above_hull_meV_per_atom": 17, "magnetic_order": "antiferromagnetic"}, "notes_on_the_results": {"notes": ["In the calculated order, U spins are opposed in 2/3 of the U–U pairs at 7.47 Å and in none at 8.80 Å. In the calculated order, Ce spins are opposed in all of the Ce–Ce pairs at 4.30 Å and in half at 4.32 Å. The real crystal's pattern can be another.", "It isn't an altermagnet, since a translation takes one spin's atoms to the other's, which makes the two spins' bands the same at every k-point. None of the orders that were searched is one.", "The remaining notes are on the crystal's structure and ground state.", "In its magnetic order, a distortion strains the crystal by up to 0.3%, which is averaged out in the structure that is given.", "The ground state's band edges weren't searched for again with spin–orbit coupling, so its gap with that may be too wide."]}}